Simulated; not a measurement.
{"material": "amorphous Fe₇₂Si₁₅Zr₁₃", "nominal_atomic_percent": {"Fe": 72.0, "Si": 15.0, "Zr": 13.0}, "how_its_cells_were_made": "The learned potential PET-OMat-S 1.0 cooled 4 melts of about 100 atoms (starting temperature 1900 to 2100 K) at 20 to 23 K/ps, with its pressure corrected to DFT's, to 45% of their starting temperature, and then to 300 K in a few ps. VASP, in r²SCAN at one k-point, with collinear spin from a ferromagnetic start, then relaxed each glass's atoms and volume at 0 K. So fast a quench leaves more disorder than a real glass has, and the composition may really crystallise or unmix.", "cell": "Number 3 of 3. One cell's values scatter about the glass's.", "atoms_in_the_cell": {"Fe": 72, "Si": 15, "Zr": 13}, "structure": {"method": "A learned potential's quench, relaxed in r²SCAN by VASP.", "cubic_cell_side_angstrom": 10.991, "positions_angstrom": {"Fe": [[2.8, 7.18, 1.11], [4.5, 4.19, 9.67], [0.72, 7.37, 5.8], [5.52, 1.71, 10.6], [9.3, 6.99, 4.92], [3.83, 4.75, 7.46], [9.8, 6.29, 9.59], [5.0, 6.21, 0.29], [10.85, 4.01, 8.39], [3.21, 6.6, 9.67], [3.59, 10.01, 7.97], [3.08, 3.47, 3.64], [0.52, 7.01, 0.18], [10.84, 0.03, 9.8], [7.73, 3.92, 1.04], [6.91, 9.07, 4.53], [7.66, 8.18, 8.98], [2.04, 0.65, 8.97], [0.52, 2.83, 3.59], [6.0, 10.4, 0.39], [0.03, 4.39, 1.42], [10.25, 3.23, 5.79], [2.0, 5.25, 2.41], [6.89, 3.69, 9.65], [9.42, 3.98, 10.34], [7.92, 2.89, 5.25], [5.71, 8.03, 2.41], [0.3, 0.92, 5.34], [7.96, 5.69, 8.23], [0.63, 2.38, 10.12], [1.58, 0.51, 0.57], [0.01, 10.9, 3.01], [8.51, 3.37, 7.62], [5.39, 8.6, 7.18], [0.82, 7.05, 8.5], [7.13, 0.49, 4.45], [5.07, 10.23, 3.2], [4.82, 10.83, 5.82], [0.58, 5.16, 4.57], [6.38, 1.68, 6.36], [6.65, 8.18, 0.22], [7.41, 5.95, 10.61], [5.08, 1.68, 3.93], [1.81, 9.6, 2.0], [10.64, 9.76, 0.86], [10.28, 8.71, 9.55], [7.63, 2.41, 2.86], [2.22, 3.04, 8.19], [2.45, 0.89, 6.58], [4.03, 2.71, 5.81], [6.09, 4.0, 7.3], [1.66, 3.16, 5.82], [10.09, 5.57, 6.7], [6.14, 10.3, 8.93], [7.57, 7.65, 6.56], [9.37, 1.81, 9.36], [3.13, 2.26, 10.5], [8.94, 1.07, 6.57], [3.09, 7.53, 7.54], [7.74, 1.64, 0.23], [8.25, 7.54, 2.66], [9.01, 8.06, 0.38], [4.32, 6.05, 2.75], [3.07, 9.18, 5.7], [5.6, 6.25, 6.44], [4.68, 8.52, 9.75], [9.01, 10.25, 8.14], [8.43, 10.38, 10.48], [5.6, 6.35, 8.81], [6.82, 6.67, 4.3], [3.83, 0.86, 1.5], [2.94, 8.13, 3.39]], "Si": [[0.18, 1.65, 7.69], [9.34, 5.9, 1.05], [9.77, 7.85, 7.41], [6.63, 5.76, 2.07], [6.11, 1.11, 1.94], [1.11, 9.45, 4.48], [4.03, 9.25, 1.15], [7.13, 10.28, 6.62], [1.91, 2.76, 1.55], [7.83, 5.17, 5.93], [9.41, 1.4, 4.03], [1.51, 5.27, 7.21], [7.28, 1.4, 8.64], [3.96, 10.9, 10.19], [4.86, 8.02, 4.74]], "Zr": [[1.93, 9.07, 10.14], [10.08, 1.76, 1.28], [1.79, 4.72, 10.43], [3.09, 5.87, 5.09], [9.1, 4.62, 3.5], [4.54, 1.71, 8.19], [2.57, 0.75, 3.87], [8.16, 10.21, 2.22], [5.83, 4.18, 4.34], [4.77, 3.63, 1.41], [9.44, 9.65, 5.17], [0.08, 7.44, 2.81], [0.79, 9.79, 7.31]]}}, "density": {"method": "The volume that VASP's r²SCAN gave after the learned potential's quench.", "known_error": "Against 31 measured amorphous metals it was 3% high on average, and its root-mean-square error in a change was 9%.", "g_per_cm3": 7.04}}